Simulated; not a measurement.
{"formula": "Sr2MgCu4Sn3", "space_group": "P-4m2", "property": "plasma frequency and Fermi velocity", "method": {"name": "r²SCAN", "program": "The DFT code and BoltzTraP2 26.3.1", "known_error": "In our tests on 28 metals, its plasma frequencies missed the measured ones by 13% in the median and were mostly too high, most of all in the magnets Fe and FeSn, at 1.7 and 2.6 times the measured."}, "notes": ["BoltzTraP2 interpolated the bands from 616 irreducible k-points. The sums over the Fermi surface are at 300 K, without spin–orbit coupling. The plasma frequency is Drude's, unscreened. All electrons are taken to have one mean free path λ, which isn't calculated. Correlations that make electrons heavier are left out."], "structure": {"cell": {"a": 4.512, "c": 10.721}, "sites": [["Sr", "2g", 0, 0.5, 0.2624], ["Mg", "1a", 0, 0, 0], ["Cu", "1c", 0.5, 0.5, 0.5], ["Cu", "1d", 0, 0, 0.5], ["Cu", "2g", 0, 0.5, 0.8678], ["Sn", "1b", 0.5, 0.5, 0], ["Sn", "2g", 0, 0.5, 0.6263]], "relaxed_in": "r²SCAN", "starting_structure": "a calculated one from the Alexandria database"}, "values": {"plasma_frequency_eV": 4.52, "rms_fermi_velocity_1e5_m_per_s": 6.32, "resistivity_times_mean_free_path_1e-16_ohm_m2": 16.7, "lowest_plasma_frequency_eV": 4.2, "highest_plasma_frequency_eV": 4.67, "resistivity_times_mean_free_path_along_best_axis_1e-16_ohm_m2": 15.7, "resistivity_times_mean_free_path_along_worst_axis_1e-16_ohm_m2": 19.3}, "ground_state": {"method": "r²SCAN", "program": "dft", "energy_above_hull_meV_per_atom": 56, "magnetic_order": "none"}, "notes_on_the_results": {"notes": ["The plasma frequency is 4.67 eV in the ab plane and 4.20 along c, with a root mean square of 4.52. On their own k-mesh, these sums have 0.43 states per eV and atom at the Fermi level.", "The resistivity times λ is 15.7 × 10⁻¹⁶ Ω m² in the ab plane and 19.3 along c, with a harmonic mean of 16.7."]}, "run_times": {"this_property": ["r²SCAN single point with band energies (10 atoms, 196 k-points, bands at 42 k-points): 27 s on 4 vCPUs (AMD EPYC).", "r²SCAN single point with band energies, 6 runs (10 atoms, 196 k-points): from 16 s (bands at 105 k-points) to 41 s (bands at 320 k-points) on 16 vCPUs (AMD EPYC), summing to 3.1 min.", "BoltzTraP2, band interpolation and Boltzmann transport, 4 runs (10 atoms): from 5 s (6 bands, 42 irreducible k-points) to 7 s (7 bands, 234 irreducible k-points) on 4 vCPUs (AMD EPYC), summing to 24 s.", "Together these used 54 vCPU-minutes."]}}